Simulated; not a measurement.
{"formula": "RbSn2Br5", "space_group": "I4/mcm", "property": "an insulator's gap by GW with its levels iterated, and r²SCAN's screening held", "method": {"name": "evGW₀, starting from the crystal as relaxed in r²SCAN+rVV10", "program": "VASP 6.6.1; our DFT code", "as_run": ["evGW₀, by VASP on top of our DFT code's G₀W₀, on the structure that r²SCAN+rVV10 relaxed in our DFT code, without spin–orbit coupling or phonons. The levels in G are iterated, while the orbitals and the screening stay r²SCAN's."], "by_quantity": ["band gap, least direct gap: evGW₀"], "in_general": "The quasiparticle levels are put back into the Green's function until they reproduce themselves, while the orbitals and the screening stay r²SCAN's. That suits s and p semiconductors, and fails where r²SCAN's bands are poor. Spin–orbit coupling and phonons are left out. On nine simple solids it missed measured gaps, with phonons' effect removed, by 0.1 eV on average and 0.4 at worst. Our DFT code calculates the first step and VASP the further cycles. Our own scripts extrapolate the first step in plane waves and k-points, add the cycles' change, and interpolate onto denser bands."}, "notes": ["evGW₀, by VASP on top of our DFT code's G₀W₀, on the structure that r²SCAN+rVV10 relaxed in our DFT code, without spin–orbit coupling or phonons. The levels in G are iterated, while the orbitals and the screening stay r²SCAN's."], "values": {"band_gap_by_evGW₀_in_eV": 4.11, "least_direct_gap_by_evGW₀_in_eV": 4.35}, "structure": {"cell": {"a": 8.355, "c": 14.604}, "sites": [["Rb", "4a", 0, 0, 0.25], ["Sn", "8h", 0.1777, 0.6777, 0], ["Br", "4c", 0, 0, 0], ["Br", "16l", 0.1605, 0.6605, 0.364]], "relaxed_in": "r²SCAN+rVV10", "starting_structure": "a calculated one from the Materials Project"}, "notes_on_the_results": {"notes": ["Band gap by evGW₀: 4.11 eV, indirect, from a point near k = (0.3, 0.3, 1) to the zone-boundary point k = (0, 0, 1). The least direct gap is 4.35 eV, at the zone-boundary point k = (0, 0, 1). Here k is in the reciprocal axes of the conventional cell.", "Between the two edge states r²SCAN gives a gap of 2.56 eV, one step of GW from it gives 3.93 and evGW₀ gives 4.11.", "One step keeps only the share Z of the correction, 0.78 at the top and 0.81 at the bottom, and iterating the levels restores part of the rest.", "Convergence: the first step is our DFT code's, extrapolated in its k-mesh and basis, with a remainder that is fitted to higher cutoffs in small cells. What the cycles add to it is VASP's, on 4 k-points with the screening cut off at 100 eV. The numerical error is about ±0.10 eV, its largest part from the first step's extrapolations.", "Spin–orbit coupling narrows r²SCAN's gap by 0.07 eV, which isn't included."], "on_the_method": {"caveats": ["The numerical error is about ±0.10 eV, its largest part from the first step's extrapolations."], "uncertainty_of_the_calculation": {"band gap": "0.1 eV"}}}, "run_times": {"this_calculation": ["Our DFT code, G₀W₀@r²SCAN quasiparticle energies with their ground state, 3 runs (16 atoms): from 15 s (1 k-point, 1,229 bands, 100 eV screening cutoff) to 59 s (2×2×2 k-mesh, 1,229 bands, 100 eV screening cutoff) on 4 vCPUs (AMD EPYC), summing to 1.9 min.", "Our DFT code, G₀W₀@r²SCAN quasiparticle energies with their ground state, 2 runs (16 atoms): 19 s (16 k-points, 1,229 bands, 100 eV screening cutoff) and 32 s (1 k-point, 2,591 bands, 165 eV screening cutoff) on 16 vCPUs.", "Our DFT code, G₀W₀@r²SCAN quasiparticle energies with their ground state (16 atoms, 1 k-point, 4,990 bands, 260 eV screening cutoff): 2.4 min on 60 vCPUs (Intel Xeon).", "Our DFT code, r²SCAN+rVV10 single point with band energies (16 atoms, 16 k-points, bands at 2 k-points): 11 s on 4 vCPUs (AMD EPYC).", "Our DFT code, r²SCAN single point, 2 runs (16 atoms): 10 s (16 k-points) and 15 s (75 k-points) on 4 vCPUs (AMD EPYC).", "Our DFT code, r²SCAN single point with band energies (16 atoms, 16 k-points, bands at 38 k-points): 8 s on 16 vCPUs (AMD EPYC).", "Our DFT code, r²SCAN single point with band energies, 5 runs (16 atoms, 16 k-points): from 11 s (bands at 3 k-points) to 17 s (bands at 15 k-points) on 4 vCPUs (AMD EPYC), summing to 69 s.", "Our DFT code, r²SCAN+SOC single point with band energies (16 atoms, 16 k-points, with a search for the band edges over many further k-points): 45 s on 16 vCPUs (AMD EPYC)."]}}